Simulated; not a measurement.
{"formula": "Sn4As3", "space_group": "R-3m", "property": "relaxed structure and ground state", "method": {"name": "vdW-DF-cx", "program": "VASP 6.6.1", "in_general": "The crystal is relaxed with density functional theory in VASP, a plane-wave PAW code, using vdW-DF-cx, a nonlocal van der Waals functional, with spin. DFT starts from a learned potential's guess (PET-MAD or PET-OMat) where that lies near the starting structure, and from the starting structure too where the guess goes far. A few collinear magnetic orders are tried wherever a moment survives, and the relaxation keeps the starting symmetry unless such an order lowers it. All this is at 0 K, for perfectly ordered crystals, without zero-point energy, spin–orbit coupling or a Hubbard U. VASP gives the energies, forces and stresses, and our own optimiser moves the atoms and the cell, with the stress corrected for the finite cutoff."}, "values": {"volume_Å3_per_atom": 24.87, "density_g_per_cm3": 6.67, "formation_energy_eV_per_atom": -0.094, "band_gap_eV": 0.0, "magnetic_order": "none"}, "structure": {"cell": {"a": 4.093, "c": 36}, "sites": [["Sn", "6c", 0, 0, 0.1359], ["Sn", "6c", 0, 0, 0.2887], ["As", "3a", 0, 0, 0], ["As", "6c", 0, 0, 0.4294]], "relaxed_in": "vdW-DF-cx", "starting_structure": "a calculated one from the Materials Project", "before_relaxation": {"space_group": "R-3m", "cell": {"a": 4.113, "c": 36.492}, "sites": [["Sn", "6c", 0, 0, 0.1352], ["Sn", "6c", 0, 0, 0.2891], ["As", "3a", 0, 0, 0], ["As", "6c", 0, 0, 0.43]]}}, "measured": ["Measured at an unlisted temperature: a = 4.083 Å and c = 36.002 Å (Philosophical Magazine, Serie 7 20, 913, 1935; COD 1010003). Cells that old were often given in kX units, and so may be 0.2% too short. The relaxed volume is 0.5% larger. Only the cell is compared, since that entry's coordinates are uncertain."], "notes_on_the_results": {"notes": ["Relaxed Sn₄As₃: space group R-3m, 7 atoms in the primitive cell, 24.87 Å³ per atom, 6.67 g/cm³", "Neighbours: Sn1 has 3 As at 2.77 Å and 3 Sn at 3.24 Å. Sn2 has 6 As (3 at 2.86 and 3 at 3.00 Å) [SnAs₆ octahedron]. As1 has 6 Sn at 2.86 Å. As2 has 6 Sn (3 at 2.77 and 3 at 3.00 Å).", "Formation energy: −0.094 eV per atom, from white Sn (space group I4_1/amd; vdW-DF-cx puts this form 56 meV per atom lower than grey Sn) and grey As (space group R-3m).", "Magnetism: no moments survive from a start with parallel spins.", "Band gap (vdW-DF-cx): none, so it is a metal. The density of states at the Fermi level, averaged over about 0.1 eV, is 0.26 per eV per atom."]}, "run_times": {"this_calculation": ["The learned potential PET-MAD, first guess at the structure, which DFT may not use (7 atoms): 8 s on 4 vCPUs (AMD EPYC).", "VASP, vdW-DF-cx single point (7 atoms, 49 k-points, spin-polarised, light settings): 49 s on 16 vCPUs (AMD EPYC).", "The learned potential PET-OMat, finite-difference Hessian to precondition DFT's relaxation, 2 runs (7 atoms): 10 to 12 s each on 4 vCPUs (AMD EPYC).", "VASP, vdW-DF-cx relaxation, 2 runs (7 atoms, 6 steps): 4.1 min (98 k-points) and 8.1 min (338 k-points) on 16 vCPUs (AMD EPYC).", "VASP, vdW-DF-cx single point with band energies (7 atoms, 338 k-points, bands at 88 k-points): 2.6 min on 16 vCPUs (AMD EPYC).", "Together these used 4.2 vCPU-hours."]}}